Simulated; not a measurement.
{"material": "amorphous SiO₂/largely crystalline HfO₂ with an oxide layer of 50% Ca and 50% Ga", "family": "dipole layers between amorphous silica and largely crystalline hafnia", "design": {"dopant": "Ca", "codopant": "Ga", "share": 50}, "added_cations_1e14_per_cm2": {"Ca": 3.63, "Ga": 3.63}, "method": "Learned potentials made this structure. NEP89 quenched the two films, and PET-MAD relaxed them, and then, with every mass set to 25 u, melted the middle of the stack at 5000 K, held it at 3200 K for 4.5 ps, cooled it to 1400 K in 9 ps and then to 100 K, and relaxed it. r²SCAN at 500 eV (PAW, Γ point, dipole correction) then relaxed it for up to 12 steps, towards 0.12 eV/Å. Atoms tagged 0 stayed where the potentials put them, and those tagged 2 moved as one body. The undoped stacks' and crystalline oxides' values were calculated beforehand in the DFT code, with the same PAW files. A threshold shift is the vacuum step of a blank, which is the same stack with a layer of HfO₂, less this stack's.", "check_against_measurements": "This method missed its check: for six elements, differences between mean shifts were 0.32 V off, where 0.25 was allowed and predicting no change gives 0.44. That supports a large change's direction, and not its size. The other quantities are unchecked. No measured shift was compared for Ca. No measured shift was compared for Ga.", "limits": "There is no silicon channel, gate metal or fixed charge, and the layer was put at the interface by hand. The potentials have no explicit long-range electrostatics. PET-MAD's energies favour large dipoles more than r²SCAN's do, so it probably exaggerates differences between layers. The slab's free faces can set its gap. The melt's height is fixed by an assumed volume for each oxide, which the added thickness mostly repeats.", "note": "This is one small glass. Its step scatters from glass to glass by 0.6 to 1.2 V, depending on the layer, so only the mean of many is a prediction. A state's shares are as the DFT code divides it among the atoms, and another division would give other shares.", "zero_of_the_shifts": "The blank only adds HfO₂ to HfO₂, which should shift nothing, yet its vacuum step lies 0.26 ± 0.05 V from that of the stack with no layer, for an unknown cause. So the zero of these shifts is unsure by about that much, and those from the blank were mostly more negative than the measured ones.", "threshold_shift_of_all_cells_V": {"mean": -0.454, "standard_error": 0.081, "cells": 127, "mean_from_the_stack_with_no_layer": -0.193}, "r2SCAN": {"vacuum_step_hafnia_less_silica_eV": -2.158, "slab_gap_eV": 3.34, "highest_filled_state_shares": {"Si": 0.03, "O": 0.94, "Hf": 0.0, "Ga": 0.0, "Ca": 0.03}, "lowest_empty_state_shares": {"Si": 0.0, "O": 0.38, "Hf": 0.61, "Ga": 0.0, "Ca": 0.0}, "threshold_shift_V": 0.678, "largest_force_left_eV_per_angstrom": 0.073, "dopants": {"Ca": {"effective_coordination_number": 4.19, "oxygen_bond_angstrom": 2.373, "share_of_its_oxygens_on_Si": 0.75, "share_of_its_oxygens_on_Hf": 0.3}, "Ga": {"effective_coordination_number": 4.12, "oxygen_bond_angstrom": 1.864, "share_of_its_oxygens_on_Si": 0.53, "share_of_its_oxygens_on_Hf": 0.59}}, "Si_O_Si_bridges": 40, "oxygens_on_one_Si": 16, "O_O_bonds": 0}, "structure_from_the_learned_potentials": {"cell_angstrom": [10.5, 10.5, 29.0], "elements": "Si O Si O O O O O O Si O O Si O O O Si O O O Si O O O Si O O O O O Si O Si Si Si Si Si Si O O O O O Si Si O O O Si O O Si O Si Si O O Si O Si O O O O Si O O O O O Si O O Hf O O O O O O O O Hf Hf O Hf O O Hf O O O O O O O O O Hf Hf Hf Hf Hf Hf Hf O Hf O O O O O Hf Hf Hf Hf O O O Hf O O O Hf O O O Hf O O O O O Hf Hf O O O O Hf O Hf O O Ga O O O O Ca Ga Ga O O Ca O Ca Ga O O O Ca", "tags": "001010011000010001111111000001010000111000110110110101100110010001101110211221221112112121212112221212111221111211212211222211222212122112121221111111111111111111", "positions_angstrom": [[4.132, 8.754, 6.137], [2.688, 8.373, 5.435], [1.464, 1.085, 14.832], [7.721, 10.191, 6.498], [8.819, 9.568, 12.391], [3.812, 10.216, 6.744], [1.936, 1.716, 6.255], [4.722, 1.891, 10.427], [0.087, 8.129, 13.674], [5.612, 3.394, 6.848], [0.353, 2.418, 8.345], [10.269, 0.332, 6.851], [8.254, 7.881, 8.672], [9.536, 2.728, 10.525], [8.756, 3.938, 8.107], [3.432, 5.638, 8.555], [9.342, 2.672, 8.938], [3.332, 10.213, 10.811], [2.286, 8.012, 12.098], [8.28, 2.321, 12.913], [5.266, 4.746, 14.969], [4.91, 4.465, 10.984], [2.973, 0.482, 15.05], [1.576, 6.262, 10.332], [0.407, 1.832, 6.806], [3.043, 1.366, 8.524], [9.001, 9.326, 8.655], [4.945, 4.82, 6.425], [0.233, 7.231, 5.756], [0.622, 0.29, 13.695], [9.237, 6.753, 6.195], [3.604, 7.859, 9.866], [8.638, 3.799, 6.48], [2.546, 6.866, 9.18], [3.883, 5.871, 7.0], [1.753, 7.31, 6.282], [9.991, 9.595, 13.651], [8.306, 3.086, 11.502], [0.788, 0.979, 16.337], [9.83, 2.774, 5.979], [2.514, 5.866, 6.105], [5.71, 3.415, 8.453], [9.059, 4.933, 14.34], [3.608, 8.674, 11.28], [7.04, 8.724, 6.279], [7.021, 2.92, 10.587], [4.93, 8.327, 12.105], [8.46, 1.379, 8.46], [5.52, 3.259, 10.08], [1.623, 2.66, 14.507], [4.424, 7.41, 7.025], [8.822, 8.141, 11.569], [5.634, 8.903, 5.474], [1.02, 7.106, 11.646], [9.244, 5.588, 12.861], [9.16, 6.843, 7.818], [8.917, 5.226, 5.767], [3.235, 1.227, 10.168], [10.3, 7.942, 10.979], [3.354, 1.25, 6.956], [6.888, 8.104, 7.8], [9.04, 9.957, 14.935], [7.098, 3.296, 6.183], [4.581, 2.198, 6.444], [8.854, 0.055, 7.61], [7.872, 7.719, 10.272], [8.477, 4.691, 11.77], [1.863, 7.658, 7.902], [8.348, 6.983, 12.661], [2.21, 2.091, 11.014], [3.918, 10.428, 16.236], [8.114, 7.74, 5.532], [9.187, 1.558, 23.511], [6.958, 1.617, 17.445], [7.954, 5.106, 19.915], [6.378, 1.556, 23.561], [9.188, 5.06, 23.508], [8.22, 8.507, 19.954], [1.448, 3.307, 21.749], [3.943, 8.557, 23.512], [5.433, 8.502, 19.549], [10.429, 5.013, 19.698], [1.928, 8.533, 17.859], [10.482, 10.305, 23.138], [7.829, 3.397, 17.984], [4.007, 3.309, 19.402], [3.938, 1.563, 23.507], [6.458, 10.337, 18.431], [7.815, 1.558, 22.038], [0.032, 1.582, 19.822], [3.979, 6.806, 21.552], [5.349, 0.632, 16.138], [9.194, 8.559, 23.512], [3.777, 8.776, 16.267], [5.804, 4.396, 16.455], [3.935, 5.061, 23.512], [6.377, 5.056, 23.562], [3.973, 3.314, 21.552], [6.773, 5.1, 18.094], [5.232, 6.807, 23.138], [7.033, 8.449, 17.996], [2.566, 5.058, 22.036], [9.329, 3.221, 19.431], [9.319, 6.71, 19.461], [4.23, 6.854, 19.415], [6.698, 3.308, 21.748], [10.485, 6.807, 23.133], [0.38, 3.277, 18.041], [8.882, 0.945, 17.602], [8.013, 1.556, 19.949], [0.695, 10.043, 18.672], [9.224, 3.306, 21.554], [1.421, 5.144, 18.3], [1.39, 1.519, 18.348], [7.815, 5.058, 22.038], [4.584, 10.373, 19.465], [9.227, 10.306, 21.554], [1.128, 5.058, 23.559], [8.163, 6.535, 17.79], [9.231, 10.428, 19.402], [1.128, 1.556, 23.565], [6.384, 8.559, 23.563], [6.701, 10.306, 21.746], [5.227, 3.308, 23.136], [5.244, 4.957, 19.398], [3.243, 0.085, 17.782], [6.703, 6.809, 21.751], [5.235, 10.306, 23.136], [1.451, 10.308, 21.75], [3.978, 10.304, 21.555], [0.513, 7.069, 18.403], [9.228, 6.809, 21.552], [2.861, 3.3, 17.643], [2.57, 8.559, 22.038], [2.564, 1.558, 22.038], [2.856, 1.585, 19.875], [2.744, 5.015, 19.89], [1.454, 6.809, 21.744], [2.939, 6.711, 17.916], [10.478, 3.306, 23.138], [5.102, 6.356, 14.674], [7.819, 8.558, 22.039], [1.134, 8.556, 23.561], [2.938, 8.625, 19.795], [7.865, 3.393, 14.357], [5.59, 6.868, 17.677], [1.347, 5.208, 16.245], [5.308, 1.913, 18.896], [6.646, 8.674, 16.008], [3.046, 3.552, 12.246], [5.159, 7.605, 15.946], [9.928, 10.076, 16.56], [0.808, 8.77, 16.278], [3.82, 4.075, 14.654], [10.465, 6.824, 15.475], [0.345, 5.855, 12.552], [6.952, 0.036, 14.458], [2.379, 3.799, 15.754], [7.444, 2.065, 15.525], [6.323, 4.295, 13.829], [8.962, 9.014, 17.763], [5.9, 6.286, 12.119]]}, "structure_after_r2SCAN": {"cell_angstrom": [10.5, 10.5, 29.0], "elements": "Si O Si O O O O O O Si O O Si O O O Si O O O Si O O O Si O O O O O Si O Si Si Si Si Si Si O O O O O Si Si O O O Si O O Si O Si Si O O Si O Si O O O O Si O O O O O Si O O Hf O O O O O O O O Hf Hf O Hf O O Hf O O O O O O O O O Hf Hf Hf Hf Hf Hf Hf O Hf O O O O O Hf Hf Hf Hf O O O Hf O O O Hf O O O Hf O O O O O Hf Hf O O O O Hf O Hf O O Ga O O O O Ca Ga Ga O O Ca O Ca Ga O O O Ca", "tags": "001010011000010001111111000001010000111000110110110101100110010001101110211221221112112121212112221212111221111211212211222211222212122112121221111111111111111111", "positions_angstrom": [[4.132, 8.754, 6.137], [2.688, 8.373, 5.435], [1.18, 1.693, 14.284], [7.721, 10.191, 6.498], [8.719, 9.862, 11.892], [3.812, 10.216, 6.744], [1.936, 1.716, 6.255], [4.773, 1.938, 10.418], [-0.056, 8.639, 13.271], [5.612, 3.394, 6.848], [0.353, 2.418, 8.345], [10.269, 0.332, 6.851], [8.254, 7.881, 8.672], [9.512, 2.763, 10.52], [8.756, 3.938, 8.107], [3.432, 5.638, 8.555], [9.342, 2.672, 8.938], [3.242, 10.337, 10.747], [2.264, 8.198, 12.049], [8.184, 2.612, 12.851], [5.0, 5.185, 14.559], [4.761, 4.612, 10.83], [2.68, 1.093, 14.529], [1.639, 6.286, 10.423], [0.407, 1.832, 6.806], [3.043, 1.366, 8.524], [9.001, 9.326, 8.655], [4.945, 4.82, 6.425], [0.233, 7.231, 5.756], [0.363, 0.835, 13.18], [9.237, 6.753, 6.195], [3.597, 7.886, 9.869], [8.638, 3.799, 6.48], [2.546, 6.866, 9.18], [3.883, 5.871, 7.0], [1.753, 7.31, 6.282], [9.8, 10.093, 13.179], [8.312, 3.317, 11.427], [0.491, 1.626, 15.789], [9.83, 2.774, 5.979], [2.514, 5.866, 6.105], [5.71, 3.415, 8.453], [8.912, 5.229, 14.252], [3.578, 8.834, 11.216], [7.04, 8.724, 6.279], [6.984, 3.226, 10.586], [4.925, 8.593, 12.026], [8.46, 1.379, 8.46], [5.458, 3.368, 10.064], [1.295, 3.269, 13.942], [4.424, 7.41, 7.025], [8.835, 8.3, 11.428], [5.634, 8.903, 5.474], [0.997, 7.309, 11.615], [9.237, 5.823, 12.789], [9.16, 6.843, 7.818], [8.917, 5.226, 5.767], [3.248, 1.363, 10.156], [10.276, 7.964, 10.769], [3.354, 1.25, 6.956], [6.888, 8.104, 7.8], [8.769, 10.457, 14.397], [7.098, 3.296, 6.183], [4.581, 2.198, 6.444], [8.854, 0.055, 7.61], [7.818, 7.709, 10.24], [8.65, 4.909, 11.617], [1.863, 7.658, 7.902], [8.365, 7.222, 12.61], [2.239, 2.302, 10.923], [3.599, 11.007, 15.715], [8.114, 7.74, 5.532], [8.889, 2.186, 22.955], [6.645, 2.204, 17.067], [7.648, 5.761, 19.371], [6.08, 2.183, 23.006], [8.89, 5.688, 22.953], [7.934, 9.11, 19.399], [1.15, 3.934, 21.194], [3.645, 9.184, 22.956], [5.123, 9.078, 18.984], [10.131, 5.646, 19.14], [1.637, 9.153, 17.313], [10.184, 10.932, 22.582], [7.566, 4.02, 17.464], [3.692, 3.918, 18.842], [3.64, 2.19, 22.951], [6.204, 10.907, 17.958], [7.517, 2.185, 21.483], [-0.272, 2.193, 19.299], [3.681, 7.434, 20.997], [5.031, 1.179, 15.691], [8.896, 9.186, 22.956], [3.457, 9.353, 15.74], [5.433, 4.814, 16.077], [3.637, 5.688, 22.957], [6.079, 5.684, 23.007], [3.675, 3.941, 20.997], [6.477, 5.697, 17.583], [4.934, 7.435, 22.582], [6.723, 9.04, 17.408], [2.269, 5.686, 21.481], [9.057, 3.833, 18.882], [9.017, 7.33, 18.895], [3.932, 7.43, 18.861], [6.4, 3.935, 21.193], [10.187, 7.435, 22.578], [0.086, 3.887, 17.505], [8.638, 1.567, 17.101], [7.696, 2.18, 19.378], [0.383, 10.642, 18.156], [8.926, 3.934, 20.999], [1.125, 5.749, 17.741], [1.076, 2.121, 17.814], [7.517, 5.685, 21.482], [4.271, 10.942, 18.933], [8.929, 10.933, 20.998], [0.83, 5.685, 23.004], [7.873, 7.131, 17.215], [8.934, 11.019, 18.853], [0.83, 2.184, 23.01], [6.086, 9.186, 23.008], [6.403, 10.934, 21.19], [4.929, 3.935, 22.58], [4.95, 5.552, 18.89], [2.903, 0.674, 17.251], [6.405, 7.436, 21.196], [4.937, 10.933, 22.581], [1.153, 10.935, 21.194], [3.68, 10.932, 20.999], [0.182, 7.668, 17.77], [8.93, 7.436, 20.996], [2.558, 3.915, 17.099], [2.272, 9.186, 21.482], [2.266, 2.185, 21.483], [2.523, 2.225, 19.334], [2.442, 5.628, 19.34], [1.156, 7.437, 21.188], [2.632, 7.318, 17.382], [10.18, 3.934, 22.582], [4.852, 6.785, 14.263], [7.522, 9.185, 21.484], [0.837, 9.183, 23.005], [2.642, 9.254, 19.251], [7.661, 3.828, 14.149], [5.286, 7.43, 17.128], [1.049, 5.831, 15.707], [4.976, 2.474, 18.43], [6.31, 9.24, 15.451], [2.631, 4.156, 11.802], [4.822, 8.163, 15.377], [9.616, 10.744, 16.02], [0.527, 9.46, 15.762], [3.561, 4.55, 14.152], [10.028, 7.505, 15.2], [0.347, 6.144, 12.627], [6.644, 0.606, 13.967], [2.052, 4.41, 15.192], [7.073, 2.504, 15.176], [6.177, 4.767, 13.518], [8.645, 9.619, 17.18], [5.839, 6.54, 11.772]]}, "run_times": ["melt and quench of 2 cells with the learned potential PET-MAD, 64 runs (162 atoms): 1,924 to 5,153 s each on 4 vCPUs (AMD EPYC, Intel Xeon).", "r²SCAN relaxation, 127 runs (162 atoms): 104 to 951 s each on 16 vCPUs (AMD EPYC, Intel Xeon).", "HSE06 single point, 4 runs (162 atoms): 453 to 1,264 s each on 16 vCPUs (AMD EPYC, Intel Xeon)."]}